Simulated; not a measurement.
{"formula": "Sr2TiO4", "space_group": "I4/mmm", "property": "relaxed structure and ground state", "method": {"name": "PBEsol", "program": "VASP 6.6.1", "in_general": "The crystal is relaxed with density functional theory in VASP, a plane-wave PAW code, using PBEsol, a GGA functional, with spin. DFT starts from a learned potential's guess (PET-MAD or PET-OMat) where that lies near the starting structure, and from the starting structure too where the guess goes far. A few collinear magnetic orders are tried wherever a moment survives, and the relaxation keeps the starting symmetry unless such an order lowers it. All this is at 0 K, for perfectly ordered crystals, without zero-point energy, spin–orbit coupling, a Hubbard U or long-range dispersion forces. VASP gives the energies, forces and stresses, and our own optimiser moves the atoms and the cell, with the stress corrected for the finite cutoff."}, "values": {"volume_Å3_per_atom": 13.38, "density_g_per_cm3": 5.09, "formation_energy_eV_per_atom": -3.162, "band_gap_eV": 2.0, "least_direct_gap_eV": 2.14, "magnetic_order": "none"}, "structure": {"cell": {"a": 3.872, "c": 12.496}, "sites": [["Sr", "4e", 0, 0, 0.3548], ["Ti", "2a", 0, 0, 0], ["O", "4c", 0, 0.5, 0], ["O", "4e", 0, 0, 0.1585]], "relaxed_in": "PBEsol", "starting_structure": "a measured one from the Crystallography Open Database", "before_relaxation": {"space_group": "I4/mmm", "cell": {"a": 3.884, "c": 12.6}, "sites": [["Sr", "4e", 0, 0, 0.355], ["Ti", "2a", 0, 0, 0], ["O", "4c", 0, 0.5, 0], ["O", "4e", 0, 0, 0.152]]}}, "measured": ["Measured at an unlisted temperature: a = 3.884 Å and c = 12.600 Å (Miwa et al., Journal of the European Ceramic Society, 2007; COD 1517788). The relaxed volume is 1.4% smaller. In the measured cell, the relaxed fractional coordinates put every atom within 0.09 Å of its measured place."], "notes_on_the_results": {"notes": ["Relaxed Sr₂TiO₄: space group I4/mmm, 7 atoms in the primitive cell, 13.38 Å³ per atom, 5.09 g/cm³", "Neighbours: Sr has 9 O (1 at 2.45, 4 at 2.65 and 4 at 2.74 Å). Ti has 6 O (4 at 1.94 and 2 at 1.98 Å) [TiO₆ octahedron]. O1 has 2 Ti at 1.94 Å (180° apart) and 4 Sr at 2.65 Å. O2 has 1 Ti at 1.98 Å and 5 Sr (1 at 2.45 and 4 at 2.74 Å). The shortest Sr–Ti distance is 3.28 Å, Sr–Sr 3.63 Å and Ti–Ti 3.87 Å.", "Formation energy: −3.162 eV per atom, from fcc Sr (space group Fm-3m), ω-Ti (space group P6/mmm; PBEsol puts this form 14 meV per atom lower than hcp Ti) and O₂ molecules.", "Magnetism: no moments survive from a start with parallel spins.", "Band gap (PBEsol): 2.00 eV, indirect, from the zone-boundary point k = (0.5, 0.5, 0) to Γ. The least direct gap is 2.14 eV, at Γ. Here k is in the reciprocal axes of the conventional cell."]}, "run_times": {"this_calculation": ["VASP, PBEsol single point, 2 runs (7 atoms): 25 s (243 k-points) and 88 s (75 k-points, spin-polarised, light settings) on 16 vCPUs.", "The learned potential PET-OMat, finite-difference Hessian to precondition DFT's relaxation (7 atoms): 12 s on 4 vCPUs (AMD EPYC).", "VASP, PBEsol relaxation (7 atoms, 75 k-points, 3 steps): 26 s on 16 vCPUs (AMD EPYC).", "VASP, PBEsol single point with band energies (7 atoms, 100 k-points, bands at 73 k-points): 26 s on 16 vCPUs (AMD EPYC).", "Together these used 45 vCPU-minutes."]}}